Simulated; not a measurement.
{"formula": "Mg(H2SO4)2(HSO4)2", "space_group": "P2_1/c", "property": "orbital make-up of the electronic states", "method": {"name": "r²SCAN+rVV10, with Löwdin's projections of the states", "program": "our DFT code", "known_error": "In our tests on 61 crystals, our DFT code and VASP agreed within 0.05 eV on a centre and 1 point on a share nine times in ten, but another choice of orbitals often changes a share by 10 to 60% of itself, and typically moves a centre by 0.1 eV, or by 0.3 for an early metal's d and 0.7 for a metal's p."}, "notes": ["Our DFT code projects the states on free atoms' orbitals, made orthogonal by Löwdin's method, and our own script averages over energy, so counts and shares are approximate.", "A shell's centre is the mean energy of the middle 80% of its filled states, over all its element's atoms, and its marks are the means around their 10% and 90% points. Its count includes its share of the bonds, so a formally empty shell has one too.", "Energies are from the valence-band top, and states are counted down to −12 eV. A shell may have gaps between its marks, so its centre is a mean and needn't be a level. Weight in a distant band can pull a mark far out, and the centre too.", "The shares of the highest filled and the lowest empty state are means over any states that are degenerate with them. Those within 0.3 eV can differ, since a flatter band nearby can outweigh that state.", "The remaining notes are on the crystal's structure and ground state.", "The gap in r²SCAN+rVV10 is typically 20 to 30% too narrow, by our tests."], "caution": "Some of these results are doubtful; see the notes after them.", "structure": {"cell": {"a": 5.054, "b": 15.199, "c": 7.693, "beta": 104.6}, "sites": [["Mg", "2a", 0, 0, 0], ["H", "4e", 0.1727, 0.2316, 0.7982], ["H", "4e", 0.2797, 0.5246, 0.09], ["H", "4e", 0.4403, 0.7385, 0.8597], ["S", "4e", 0.1344, 0.6664, 0.2485], ["S", "4e", 0.4195, 0.085, 0.7593], ["O", "4e", 0.0219, 0.1075, 0.1697], ["O", "4e", 0.0531, 0.2354, 0.3649], ["O", "4e", 0.2891, 0.6286, 0.1337], ["O", "4e", 0.2881, 0.0578, 0.8976], ["O", "4e", 0.2742, 0.0412, 0.5786], ["O", "4e", 0.2922, 0.5623, 0.6989], ["O", "4e", 0.3228, 0.7167, 0.4044], ["O", "4e", 0.3745, 0.1794, 0.7185]], "relaxed_in": "r²SCAN+rVV10", "starting_structure": "a measured one from the Crystallography Open Database"}, "values": {"filled_shells": {"H 1s": {"electrons_per_atom": 0.4, "centre_eV": -8.29, "lower_mark_eV": -10.4, "upper_mark_eV": -3.8}, "S 3p": {"electrons_per_atom": 1.3, "centre_eV": -6.27, "lower_mark_eV": -8.9, "upper_mark_eV": -3.2}, "O 2p": {"electrons_per_atom": 4.9, "centre_eV": -2.9, "lower_mark_eV": -7.5, "upper_mark_eV": -0.3}}, "shares_within_0.3_eV_of_the_valence_band_top_percent": {"O 2p": 99, "the rest": 1}, "shares_within_0.3_eV_of_the_conduction_band_bottom_percent": {"H 1s": 27, "O 2p": 9, "the rest": 64}, "shares_of_the_highest_filled_state_percent": {"O 2p": 99, "the rest": 1}, "shares_of_the_lowest_empty_state_percent": {"H 1s": 27, "O 2p": 8, "the rest": 65}}, "ground_state": {"method": "r²SCAN+rVV10", "program": "our DFT code", "energy_above_hull_meV_per_atom": 0, "magnetic_order": "none"}, "notes_on_the_results": {"notes": ["What a shell has below the lowest energy that is counted, as in the 2s bands of N, O and F, is left out, so its count can be short. That limit may run through a band here, so the marks and centres of H 1s may depend on it.", "The rest of the states lies in shells that aren't named, such as most elements' outer s, or in no orbital, as between the atoms. At the conduction-band bottom it is so large that the named shells are a poor description. Most metals' empty p shells aren't projected on, so their neighbours' counts and shares take in part of that weight."]}, "run_times": {"this_property": ["Our DFT code, r²SCAN+rVV10 single point with density of states (54 atoms, 60 k-points, 384-point k-mesh for the density of states): 2.0 min on 16 vCPUs (AMD EPYC)."]}}